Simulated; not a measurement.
{"formula": "Mn3B7O13I", "space_group": "F-43c", "property": "magnetic ground state among collinear orders", "method": {"name": "r²SCAN+U (U = 1.7 eV on Mn)", "program": "dft", "known_error": "On oxides and halides with a U in our tests, it told rightly whether a magnet has a net moment or is an antiferromagnet in 158 of 184, missed measured ordered moments by 0.3 μB on average, and gave an order to 10 of 11 that really have none. Its competing phases and elements may have used any of our builds. Put on one zero, their energies agreed within 0.13 meV per atom in nine of ten, but about one magnetic run in fifty ended in another state."}, "notes": ["The moments are spins alone, and a site's is that within a sphere whose radius is about 0.4 of its atom's shortest bond.", "The values with spin–orbit coupling rest on a further run, with no atom moved and the spins started along c. All the others leave it out.", "In our tests on oxides of divalent Mn or Ni, the gap in r²SCAN with a U was mostly too narrow, by up to 1.8 eV."], "caution": "Some of these results are doubtful; see the notes after them.", "values": {"magnetic_order": "antiferromagnetic", "kind_of_order_is_decided_in_this_method": true, "net_moment_μB_per_formula_unit": 0.0, "site_moments_μB": {"Mn": [4.21, -4.21]}, "with_spin_orbit": {"sizes_of_spin_moments_μB": {"Mn": 4.21}}, "without_it_on_the_same_k_points": {"sizes_of_spin_moments_μB": {"Mn": 4.21}}, "list_of_orders": [{"order": "the ground state's order (spins opposed in half of the Mn–Mn pairs at 4.36 Å, all of the other Mn–Mn pairs at 6.16 Å and all of the bridged Mn–Mn pairs at 6.16 Å)", "energy_meV_per_magnetic_atom": -15.8}, {"order": "spins opposed in half of the Mn–Mn pairs at 4.36 Å, 2/3 of the other Mn–Mn pairs at 6.16 Å and 2/3 of the bridged Mn–Mn pairs at 6.16 Å", "energy_meV_per_magnetic_atom": -10.9}, {"order": "spins opposed in 1/4 of the Mn–Mn pairs at 4.36 Å, half of the other Mn–Mn pairs at 6.16 Å and half of the bridged Mn–Mn pairs at 6.16 Å", "energy_meV_per_magnetic_atom": -8.0}, {"order": "parallel spins", "energy_meV_per_magnetic_atom": 0}]}, "structure": {"cell": {"a": 12.321}, "sites": [["Mn", "24c", 0, 0.25, 0.25], ["B", "24d", 0.25, 0, 0], ["B", "32e", 0.0794, 0.0794, 0.0794], ["O", "8a", 0, 0, 0], ["O", "96h", 0.022, 0.0938, 0.1798], ["I", "8b", 0.25, 0.25, 0.25]], "relaxed_in": "r²SCAN+U (U = 1.7 eV on Mn)", "starting_structure": "a calculated one from the Materials Project"}, "ground_state": {"method": "r²SCAN+U", "program": "dft", "energy_above_hull_meV_per_atom": 0}, "notes_on_the_results": {"notes": ["By their coarse meshes of k-points, the list's energies can be several meV off.", "Spins are opposed in half of the Mn–Mn pairs at 4.36 Å and in all at 6.16 Å. The spins form alternating (111) layers, 3.6 Å apart. The pairs that I bridges at over 140° are Mn–I–Mn at 6.16 Å (180°), all opposed.", "This is the lowest state found from nine collinear starts. The list's distances and energies, per Mn, are from rougher runs with fewer k-points, on the structure relaxed from parallel spins. With the full k-points, and relaxed only where that promised a gain, this state lies 15.8 meV per Mn below parallel spins. Relaxing this order promised next to no gain, so its structure is the one to which the parallel start relaxed. The list leaves out further states, from −6.4 up."]}}